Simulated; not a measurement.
{"formula": "FeCoGa2", "space_group": "P4/mmm", "property": "orbital make-up of the electronic states", "method": {"name": "r²SCAN, with Löwdin's projections of the states", "program": "our DFT code", "known_error": "In our tests on 61 crystals, our DFT code and VASP agreed within 0.05 eV on a centre and 1 point on a share nine times in ten, but another choice of orbitals often changes a share by 10 to 60% of itself, and typically moves a centre by 0.1 eV, or by 0.3 for an early metal's d and 0.7 for a metal's p."}, "notes": ["Our DFT code projects the states on free atoms' orbitals, made orthogonal by Löwdin's method, and our own script averages over energy, so counts and shares are approximate.", "A shell's centre is the mean energy of the middle 80% of its filled states, over all its element's atoms, and its marks are the means around their 10% and 90% points. Its count includes its share of the bonds, so a formally empty shell has one too.", "Energies are from the Fermi level, and states are counted down to −12 eV, or −17 for Ga 4s and Ga 4p. A shell may have gaps between its marks, so its centre is a mean and needn't be a level. Weight in a distant band can pull a mark far out, and the centre too.", "Densities of states are of both spins, and are converged to about 5%, except beside narrow peaks and in dips. Those at the Fermi level are averaged over about 0.1 eV, so beside a steep edge they take in its tail.", "The rest of the states lies in shells that aren't named, such as most elements' outer s, or in no orbital, as between the atoms. Most metals' empty p shells aren't projected on, so their neighbours' counts and shares take in part of that weight.", "The remaining notes are on the crystal's structure and ground state.", "r²SCAN puts the magnetic metals Cr, Fe and Co too low in energy beside many of their compounds, so one that has been made can seem unstable, most of all where that element is among its competing phases.", "r²SCAN can give a metal moments that are too large, or that the real one lacks, and can choose the wrong order."], "caution": "The crystal's structure or ground state is in some doubt; see the notes after the results.", "structure": {"cell": {"a": 4.188, "c": 2.751}, "sites": [["Fe", "1a", 0, 0, 0], ["Co", "1c", 0.5, 0.5, 0], ["Ga", "2e", 0, 0.5, 0.5]], "relaxed_in": "r²SCAN", "starting_structure": "a calculated one from the Open Quantum Materials Database"}, "values": {"filled_shells": {"Fe 3d": {"electrons_per_atom": 6.9, "centre_eV": -2.51, "lower_mark_eV": -4.6, "upper_mark_eV": -0.7}, "Co 3d": {"electrons_per_atom": 8.0, "centre_eV": -1.62, "lower_mark_eV": -3.6, "upper_mark_eV": -0.6}, "Ga 4s": {"electrons_per_atom": 1.1, "centre_eV": -7.77, "lower_mark_eV": -10.8, "upper_mark_eV": -4.1}, "Ga 4p": {"electrons_per_atom": 2.4, "centre_eV": -4.53, "lower_mark_eV": -9.1, "upper_mark_eV": -1.3}}, "states_at_the_fermi_level_per_eV_per_atom": 0.34, "mean_states_per_eV_per_atom_in_ranges_from_the_fermi_level": {"−1.5 to 0 eV": 1.08, "−0.3 to 0 eV": 0.41, "0 to 0.3 eV": 0.4, "0 to 1.5 eV": 0.54}, "shares_at_the_fermi_level_percent": {"Fe 3d": 51, "Co 3d": 25, "Ga 4p": 17, "Ga 4s": 1, "the rest": 6}, "states_at_the_fermi_level_per_eV_per_atom_of_its_element": {"Fe 3d": 0.7, "Co 3d": 0.35, "Ga 4s": 0.004, "Ga 4p": 0.12}}, "ground_state": {"method": "r²SCAN", "program": "our DFT code", "energy_above_hull_meV_per_atom": 128, "magnetic_order": "antiferromagnetic"}, "notes_on_the_results": {"notes": ["Within 1.5 eV of the Fermi level the density of states, per eV and atom and averaged over about 0.1 eV, is highest (1.79) at −1.10 eV. It stays above half of that from −2.12 to −0.53 eV, which reaches beyond those 1.5 eV. Within 1.5 eV of the Fermi level it is lowest (0.34) at the Fermi level.", "The remaining notes are on the crystal's structure and ground state.", "Another structure of this formula, one from the Materials Project in space group P4/mmm too but with its atoms arranged differently, lies 35 meV per atom below the crystal."]}, "run_times": {"this_property": ["Our DFT code, r²SCAN single point with density of states (8 atoms, 468 k-points, 2,904-point k-mesh for the density of states, spin-polarised): 57 s on 16 vCPUs (AMD EPYC)."]}}